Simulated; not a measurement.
{"formula": "Cs2TaI2Br4", "space_group": "I4/mmm", "property": "a calculation that gave no result", "of": {"calculation": "a calculation of field gradients", "settings": {"element": "Br", "spin_orbit": false}}, "method": {"name": "a calculation of field gradients, for the crystal as relaxed in r²SCAN+rVV10", "program": "dft"}, "notes": ["The remaining notes are on the crystal's structure and ground state.", "Without a U, the gap in r²SCAN+rVV10 of a compound with moments on an open d shell can be several times too narrow.", "The magnetic orders were compared without spin–orbit coupling, which is strong on Ta, and can change which is lowest.", "r²SCAN+rVV10 can choose the wrong magnetic order, or give one to a crystal that really has none."], "caution": "The crystal's structure or ground state is in some doubt; see the notes after the results.", "structure": {"cell": {"a": 7.782, "c": 10.993}, "sites": [["Cs", "4d", 0, 0.5, 0.25], ["Ta", "2a", 0, 0, 0], ["I", "4e", 0, 0, 0.2557], ["Br", "8h", 0.2331, 0.2331, 0]], "relaxed_in": "r²SCAN+rVV10", "starting_structure": "a calculated one from the Alexandria database"}, "ground_state": {"method": "r²SCAN+rVV10", "program": "dft", "energy_above_hull_meV_per_atom": 3, "magnetic_order": "ferromagnetic", "kind_of_order_is_decided_in_this_method": false}, "notes_on_the_results": {"notes": ["The electrons settled in another state when they were calculated again.", "The remaining notes are on the crystal's structure and ground state.", "The magnetic order is undecided, since the lowest states are too close to rank with confidence. The spins lie 7.8 Å or more apart and hardly couple, so they would be paramagnetic at all but the lowest temperatures.", "A distortion to a lower symmetry strains the crystal by up to 0.2% and shifts atoms by up to 0.02 Å, which is averaged out in the structure that is given."]}, "run_times": {"this_calculation": ["r²SCAN+rVV10 single point with electric field gradients (9 atoms, 5×5×5 k-mesh, spin-polarised): 29 s on 16 vCPUs (Intel Xeon)."]}}